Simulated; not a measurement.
{"formula": "W2RhPt", "space_group": "P4/mmm", "property": "relaxed structure and formation energy", "method": {"name": "r²SCAN", "program": "our DFT code", "known_error": "On alloys and other crystals with few anions or none in our tests, it missed measured formation enthalpies by 0.05 eV per atom and volumes by 1.5% on average. Its competing phases and elements may have used any of our builds. Put on one zero, their energies agreed within 0.13 meV per atom in nine of ten, but about one magnetic run in fifty ended in another state."}, "notes": ["A learned potential took the relaxation's first steps, and DFT finished it. No distortion of lower symmetry was looked for, except any that an order of spins or orbitals brings, so the crystal may be unstable against one.", "The values with spin–orbit coupling rest on a further run, with no atom moved. All the others leave it out. In our tests on six compounds, our DFT code and VASP differed by 0.01 eV per atom on average in the coupling's effect on the formation energy.", "The hull is built from a list of measured and predicted phases of these elements, in the same method. Most of those were relaxed by a learned potential and then loosely by DFT, which in a few left the potential's cell as it was.", "In our tests the cohesive energies of 22 transition metals missed by 0.4 eV per atom on average, and a compound carries its elements' errors in proportion.", "The states at the Fermi level are averaged over about 0.1 eV.", "The formation energy is relative to bcc W, fcc Rh and fcc Pt."], "values": {"formation_energy_eV_per_atom": -0.195, "energy_above_hull_meV_per_atom": 34, "cohesive_energy_eV_per_atom": 6.96, "band_gap_eV": 0.0, "states_at_fermi_level_per_eV_per_atom": 0.6, "unenhanced_sommerfeld_coefficient_mJ_per_K2_per_mol_of_atoms": 1.4, "density_g_per_cm3": 18.5, "volume_Å3_per_atom": 14.93, "magnetic_order": "none", "formation_energy_with_spin_orbit_eV_per_atom": -0.184, "band_gap_with_spin_orbit_eV": 0.0, "states_at_fermi_level_with_spin_orbit_per_eV_per_atom": 0.6, "dimensions_of_bonding": 3, "is_polar": false, "nearest_neighbours_Å": {"Rh–Pt": 2.72, "W–W": 2.72}, "neighbours": {"W": "4 W at 2.72 Å, 4 Rh at 2.79 Å and 4 Pt at 2.79 Å [cuboctahedron]", "Rh": "4 Pt at 2.72 Å and 8 W at 2.79 Å [cuboctahedron]", "Pt": "4 Rh at 2.72 Å and 8 W at 2.79 Å [cuboctahedron]"}, "shortest_distances_of_other_pairs_Å": {"Rh–Rh": 3.85, "Pt–Pt": 3.85}, "lowest_mixture_of_other_formulas": [{"formula": "WPt2", "space_group": "Immm", "share_of_atoms": 0.375, "formation_energy_eV_per_atom": -0.348, "structure_is_from": "the Materials Project"}, {"formula": "WRh2", "space_group": "Pnma", "share_of_atoms": 0.375, "formation_energy_eV_per_atom": -0.264, "structure_is_from": "Alexandria"}, {"formula": "W", "share_of_atoms": 0.25}], "energy_above_that_mixture_meV_per_atom": 34}, "structure": {"cell": {"a": 3.845, "c": 4.04}, "sites": [["W", "2e", 0, 0.5, 0.5], ["Rh", "1a", 0, 0, 0], ["Pt", "1c", 0.5, 0.5, 0]], "relaxed_in": "r²SCAN", "before_relaxation": {"source": "a calculated one from the Alexandria database", "space_group": "P4/mmm", "cell": {"a": 3.873, "c": 4.074}, "sites": [["W", "2e", 0, 0.5, 0.5], ["Rh", "1a", 0, 0, 0], ["Pt", "1c", 0.5, 0.5, 0]]}}, "notes_on_the_results": {"notes": ["Another structure of this formula, one from Alexandria in space group Pmm2, lies 20 meV per atom below the crystal. That structure has a formation energy of −0.215 eV per atom and 14.9 Å³ per atom, and is listed with 4 atoms in its primitive cell. On its own mesh of k-points, that structure's gap is zero in r²SCAN.", "No lower state came from starting with parallel or opposed spins."]}, "run_times": {"relaxation_and_ground_state": ["The learned potential PET-MAD, first guess at the structure, which DFT may not use (4 atoms): 13 s on 4 vCPUs (AMD EPYC).", "Our DFT code, r²SCAN single point, 11 runs: from 6 s (4 atoms, 150 k-points, spin-polarised) to 22 s (8 atoms, 300 k-points, spin-polarised, light settings) on 4 vCPUs (Intel Xeon), summing to 2.5 min.", "Our DFT code, r²SCAN relaxation (4 atoms, 588 k-points, 4 steps): 11 s on 4 vCPUs (Intel Xeon).", "Our DFT code, r²SCAN relaxation (4 atoms, 3,528 k-points, 5 steps): 14 s on 16 vCPUs (Intel Xeon).", "Our DFT code, r²SCAN single point with band energies (4 atoms, 686 k-points, bands at 307 k-points): 12 s on 4 vCPUs (Intel Xeon).", "Our DFT code, r²SCAN single point with density of states (4 atoms, 2,662 k-points): 32 s on 4 vCPUs (Intel Xeon).", "Our DFT code, r²SCAN+SOC single point with density of states (4 atoms, 2,662 k-points): 24 s on 16 vCPUs (Intel Xeon).", "Together these used 25 vCPU-minutes."]}}